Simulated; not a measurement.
{"formula": "ZrTi2O6", "space_group": "Cm", "property": "Seebeck coefficient against doping and temperature", "of": {"carriers": "electrons"}, "method": {"name": "Boltzmann equation at a constant relaxation time, on r²SCAN's bands with spin–orbit coupling", "program": "The DFT code and BoltzTraP2 26.3.1", "known_error": "In our only tests with gaps over 1 eV in r²SCAN, on three oxides and TiCoSb, whose gaps reach 2.2 eV, it fell short of all 14 measured coefficients, typically by a third."}, "notes": ["BoltzTraP2 interpolated the bands from 212 k-points that symmetry leaves distinct, and misses further points near the edges by about 1 meV.", "Each mass is that of one parabolic band with as many electrons and the same conductivity or Seebeck coefficient.", "The values without an axis are for grains of all orientations side by side. In so low a symmetry the axes are the conductivity's principal ones, which are found anew at each doping and temperature.", "While one sign of carrier conducts, the coefficient depends on how the relaxation time changes with energy, and not on its length. The second set of values has scattering in proportion to the density of states, which in doped crystals missed measurements by more, nearly always falling short, and sometimes had the wrong sign.", "The highest power factor is sought among the dopings of 10¹⁷ to 10²¹ per cm³ that give the coefficient the carriers' own sign, and leave the Fermi level within 0.5 eV of the gap.", "Doping only moves the Fermi level in the static crystal's bands, which is crude at 10²¹ per cm³. Phonon drag and polarons are left out, and whether the crystal can be so doped or so heated isn't calculated.", "The remaining notes are on the crystal's structure and ground state.", "In a wide-gap oxide of Ti, V, Nb, Ta, Mo or W, the gap in r²SCAN is typically 0 to 15% below the measured edge of absorption, by our tests."], "values": {"net_doping_per_cm3": [1e+18, 1e+19, 1e+20, 1e+21], "seebeck_coefficient_microvolt_per_K": {"300 K": [-648, -450, -256, -92], "600 K": [-728, -530, -333, -144], "900 K": [-767, -568, -370, -175]}, "seebeck_coefficient_with_scattering_by_density_of_states_microvolt_per_K": {"300 K": [-597, -399, -207, -55], "600 K": [-681, -483, -286, -106], "900 K": [-726, -528, -331, -140]}, "seebeck_coefficient_by_axis_microvolt_per_K": {"best conducting": {"300 K": [-650, -452, -258, -98], "600 K": [-736, -538, -341, -153], "900 K": [-774, -576, -378, -182]}, "second": {"300 K": [-626, -428, -233, -91], "600 K": [-691, -492, -298, -131], "900 K": [-756, -558, -359, -158]}, "third": {"300 K": [-668, -470, -274, -62], "600 K": [-727, -528, -326, -96], "900 K": [-730, -532, -333, -140]}}, "conductivity_over_relaxation_time_1e18_per_ohm_m_s": {"300 K": [0.011, 0.11, 1.1, 10], "600 K": [0.0099, 0.099, 0.98, 8.9], "900 K": [0.0082, 0.082, 0.81, 7.4]}, "conductivity_over_relaxation_time_by_axis_1e18_per_ohm_m_s": {"best conducting": {"300 K": [0.023, 0.23, 2.3, 22], "600 K": [0.021, 0.21, 2.1, 20], "900 K": [0.018, 0.18, 1.8, 17]}, "second": {"300 K": [0.0063, 0.063, 0.6, 4.6], "600 K": [0.0043, 0.043, 0.41, 3.7], "900 K": [0.0032, 0.032, 0.32, 2.8]}, "third": {"300 K": [0.0041, 0.041, 0.42, 4.1], "600 K": [0.004, 0.04, 0.39, 3.0], "900 K": [0.0029, 0.029, 0.28, 2.2]}}, "fermi_level_above_the_conduction_band_bottom_eV": {"300 K": [-0.13, -0.07, -0.01, 0.1], "600 K": [-0.32, -0.2, -0.08, 0.07], "900 K": [-0.53, -0.35, -0.17, 0.03]}, "conductivity_mass_in_electron_masses": {"300 K": [2.5, 2.5, 2.5, 2.8], "600 K": [2.9, 2.9, 2.9, 3.2], "900 K": [3.4, 3.4, 3.5, 3.8]}, "seebeck_mass_in_electron_masses": {"300 K": [3.3, 3.3, 3.3, 3.3], "600 K": [3.1, 3.1, 3.1, 2.9], "900 K": [2.8, 2.8, 2.7, 2.6]}, "highest_power_factor_over_relaxation_time_1e10_W_per_m_K2_s": {"300 K": 9.8, "600 K": 19, "900 K": 23}, "doping_at_that_power_factor_per_cm3": {"300 K": 4e+20, "600 K": 7e+20, "900 K": 9e+20}, "seebeck_coefficient_at_that_power_factor_microvolt_per_K": {"300 K": -145, "600 K": -174, "900 K": -184}, "gap_of_these_bands_eV": 3.44}, "structure": {"cell": {"a": 9.819, "b": 3.653, "c": 6.625, "beta": 118.86}, "sites": [["Zr", "2a", 0, 0, 0], ["Ti", "2a", 0.1547, 0, 0.6007], ["Ti", "2a", 0.7991, 0, 0.3573], ["O", "2a", 0.2382, 0, 0.3471], ["O", "2a", 0.3344, 0, 0.8723], ["O", "2a", 0.6215, 0, 0.0568], ["O", "2a", 0.6812, 0, 0.5496], ["O", "2a", 0.9464, 0, 0.2632], ["O", "2a", 0.9913, 0, 0.6725]], "relaxed_in": "r²SCAN", "starting_structure": "a calculated one from the Alexandria database"}, "ground_state": {"method": "r²SCAN", "program": "dft", "energy_above_hull_meV_per_atom": 45, "magnetic_order": "none"}, "notes_on_the_results": {"notes": ["The bands have a gap of 3.44 eV, against a gap of 3.44 eV without spin–orbit coupling.", "Within 0.3 eV of their bottom, the conduction bands have minima at Γ (one valley).", "The remaining notes are on the crystal's structure and ground state.", "Another structure of this formula, one from the Materials Project in space group P1, lies 12 meV per atom below the crystal."]}, "run_times": {"this_property": ["r²SCAN+SOC single point with band energies, 2 runs (9 atoms, 108 k-points): 15 s (bands at 116 k-points) and 21 s (bands at 132 k-points) on 16 vCPUs (AMD EPYC).", "BoltzTraP2, band interpolation and Boltzmann transport (9 atoms, 24 bands, 212 irreducible k-points): 11 s on 4 vCPUs (AMD EPYC).", "BoltzTraP2, band interpolation and search for valleys (9 atoms, 24 bands, 212 irreducible k-points): 5 s on 4 vCPUs (AMD EPYC).", "Together these used 11 vCPU-minutes."]}}